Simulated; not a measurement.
{"formula": "Au4Sb", "space_group": "Imma", "property": "Mössbauer parameters", "of": {"nucleus": "197Au"}, "method": {"name": "r²SCAN", "program": "dft", "known_error": "Those of linear gold(I) were 11 to 38% too small, and those of square-planar gold(III) up to 1.9 mm/s off, most of all where the measured one is near zero."}, "notes": ["Spin–orbit coupling is left out, which can move the gradients at and beside Au and Sb. In our tests it moved some heavy elements' by next to nothing, and Bi's in Bi₂Se₃ by over half.", "The remaining notes are on the crystal's structure and ground state.", "Another structure of this formula, one from Alexandria in space group I4/m, lies 27 meV per atom below the crystal."], "caution": "Some of these results are doubtful; see the notes after them.", "values": {"sites": {"Au1": {"isomer_shift_mm_per_s": null, "quadrupole_splitting_mm_per_s": 1.21, "Vzz_1e21_V_per_m2": 11.1, "asymmetry": 0.43, "Vzz_axis": "along a"}, "Au2": {"isomer_shift_mm_per_s": null, "quadrupole_splitting_mm_per_s": -0.39, "Vzz_1e21_V_per_m2": -3.6, "asymmetry": 0.23, "Vzz_axis": "along a"}, "Au3": {"isomer_shift_mm_per_s": null, "quadrupole_splitting_mm_per_s": 0.16, "Vzz_1e21_V_per_m2": 1.4, "asymmetry": 0.69, "Vzz_axis": "at 78° to its shortest bond (to Au)"}}}, "structure": {"cell": {"a": 4.686, "b": 5.778, "c": 14.335}, "sites": [["Au", "4a", 0, 0, 0], ["Au", "4e", 0, 0.25, 0.3758], ["Au", "8h", 0, 0.0004, 0.8045], ["Sb", "4e", 0, 0.25, 0.5877]], "relaxed_in": "r²SCAN", "starting_structure": "a calculated one from the Alexandria database"}, "ground_state": {"method": "r²SCAN", "program": "dft", "energy_above_hull_meV_per_atom": 136, "magnetic_order": "none"}, "notes_on_the_results": {"notes": ["The parameters are for atoms at rest. Velocities are for the γ ray of 77.3 keV. The splitting has the sign of eQVzz, for the ground level's tabulated quadrupole moment Q of +547 mb (Stone, IAEA, INDC(NDS)-0833, 2021). A site's number counts its element's sites in the structure's order.", "At Au1 the isomer shift comes out as +0.42 mm/s.", "At Au2 the isomer shift comes out as −0.38 mm/s.", "At Au3 the isomer shift comes out as +0.07 mm/s.", "At Au3, a coarser mesh of k-points changes the quadrupole splitting by 0.01 mm/s.", "By Löwdin's projections in the DFT code, Au1's d orbitals hold 9.74 electrons, and dxy + dx²−y² − (dxz + dyz)/2 − dz² is +0.02, with z along the axis of Vzz; Au2's d orbitals hold 9.74 electrons, and dxy + dx²−y² − (dxz + dyz)/2 − dz² is −0.05, with z along the axis of Vzz; Au3's d orbitals hold 9.76 electrons, and dxy + dx²−y² − (dxz + dyz)/2 − dz² is −0.02, with z along the axis of Vzz. These counts move charge from anions to cations, so they compare only between sites with like neighbours, and to about 0.03 electron. A positive imbalance makes Vzz more positive, but uneven p orbitals, which aren't counted, often outweigh it.", "The isomer shift is against a source in Pt, from the density at the nucleus by a straight line that is fitted to the measured shifts of 12 sites. It misses those by nearly a fifth of their range, so the shift isn't given as a value."]}, "run_times": {"this_property": ["r²SCAN single point with electric field gradients (10 atoms, 1,920 k-points): 61 s on 16 vCPUs (Intel Xeon).", "r²SCAN single point with electric field gradients on a coarser k-mesh as a check (10 atoms, 1,125 k-points): 2.3 min on 4 vCPUs (Intel Xeon).", "r²SCAN single point (10 atoms, 480 k-points): 1.7 min on 4 vCPUs (Intel Xeon).", "Together these used 32 vCPU-minutes."]}}